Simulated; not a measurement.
{"formula": "V6MnGa5", "space_group": "Cmmm", "property": "altermagnetism and spin splitting", "method": {"name": "r²SCAN", "program": "dft", "known_error": "Its classing of a given order agreed with a second analysis for all 137 antiferromagnets in our tests, so it is as sure as the calculated order and structure."}, "notes": ["The remaining notes are on the crystal's structure and ground state.", "r²SCAN can give a metal moments that are too large, or that the real one lacks, and can choose the wrong order.", "r²SCAN's large moments on V made several metals' volumes over 5% too large in our tests."], "values": {"is_altermagnet": false, "largest_spin_moment_within_a_sphere_μB": 3.22}, "structure": {"cell": {"a": 3.997, "b": 10.504, "c": 8.063}, "sites": [["V", "4k", 0, 0, 0.2569], ["V", "8n", 0, 0.3364, 0.2507], ["Mn", "2b", 0.5, 0, 0], ["Ga", "2c", 0.5, 0, 0.5], ["Ga", "4i", 0, 0.1593, 0], ["Ga", "4j", 0, 0.1682, 0.5]], "relaxed_in": "r²SCAN", "starting_structure": "a calculated one from the Alexandria database"}, "ground_state": {"method": "r²SCAN", "program": "dft", "energy_above_hull_meV_per_atom": 12, "magnetic_order": "antiferromagnetic"}, "notes_on_the_results": {"notes": ["In the calculated order, spins are opposed in all of the V1–V2 pairs at 2.64 Å and in all of the Mn–V2 pairs at 2.65 Å. An element's sites are numbered as they come in the structure. The real crystal's pattern can be another.", "It isn't an altermagnet, since a translation takes one spin's atoms to the other's, which makes the two spins' bands the same at every k-point. None of the orders that were searched is one."]}}